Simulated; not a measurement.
{"formula": "Li3P", "space_group": "P6_3/mmc", "property": "point defect", "of": {"defect": "Si on P's site"}, "method": {"name": "HSE06 supercell at one k-point, with the atoms held where r²SCAN left them after a search in PBEsol, and corrected for its size", "program": "VASP 6.6.1, with our DFT code for the band gap and the permittivities, and pydefect 0.10.1 for the correction"}, "notes": ["Charges from +1 to −1 were calculated, in a supercell of 64 atoms whose images lie 10.5 Å apart. There, at one mean-value k-point, away from Γ, VASP relaxed nine defect structures with PBEsol, and then, with r²SCAN, the best at each charge that the defect held. A relaxation stops, often at its first step in the second functional, once it is predicted to gain under 4 meV more in the first or 8 meV in the second, and that gain is counted. One that runs out of steps may have up to 50 meV left. The size correction (after Kumagai and Oba) uses a static permittivity of 10.9 to 11.0 by axis.", "Each charge's spin was chosen at a k-point that splits degenerate levels, and in PBEsol unless another came close there, so a higher one may be the true one. Only the nearest neighbours are listed, so longer bonds may be left out."], "caution": "The crystal's structure or ground state is in some doubt; see the notes after the results.", "values": {"host_band_gap_eV": 1.3, "stable_charges": [1, 0, -1], "transition_levels": [{"charges": "+1/0", "above_valence_band_eV": 0.14, "below_conduction_band_eV": 1.16}, {"charges": "0/-1", "above_valence_band_eV": 0.71, "below_conduction_band_eV": 0.59}]}, "structure": {"cell": {"a": 4.229, "c": 7.557}, "sites": [["Li", "2b", 0, 0, 0.25], ["Li", "4f", "1/3", "2/3", 0.5843], ["P", "2c", "1/3", "2/3", 0.25]], "relaxed_in": "r²SCAN", "starting_structure": "a measured one from the Crystallography Open Database"}, "ground_state": {"method": "r²SCAN", "program": "our DFT code", "energy_above_hull_meV_per_atom": 0, "magnetic_order": "none"}, "notes_on_the_results": {"notes": ["VASP then ran HSE06 on four of the defect's structures and on the perfect cell, with the atoms held. Those are the states that were stable in r²SCAN or might become so, and the hybrid hasn't tested any other charge. The valence-band top is the perfect cell's highest level, moved by r²SCAN's step from its k-point to the true top, and the gap of 1.3 eV is HSE06's by our DFT code.", "As the Fermi level rises through the gap, the defect's charge goes from +1 to 0, then −1. (+1/0) lies 0.14 eV above the valence-band top and 1.16 eV below the conduction-band bottom. (0/−1) lies 0.71 eV above the valence-band top and 0.59 eV below the conduction-band bottom.", "Counting from the valence-band top, the study from r²SCAN's energies, in the same gap, has (+1/0) at 0.25 eV; (0/−1) at 0.82 eV.", "At a charge of −1, it has 11 Li at 2.48 to 2.72 Å, where P had 11 Li at 2.44 to 2.74 Å. At a charge of 0, with one unpaired electron and 40% of the atoms' spin on one Si, it has 11 Li at 2.49 to 2.78 Å, where P had 11 Li at 2.44 to 2.74 Å. At a charge of +1, with two unpaired electrons and 40% of the atoms' spin on one Si, it has 11 Li at 2.53 to 2.85 Å, where P had 11 Li at 2.44 to 2.74 Å.", "The remaining notes are on the crystal's structure and ground state.", "Learned potentials relaxed some other structures of this formula and put them higher, and DFT didn't calculate them, so one may still be lower.", "At its size, the gap in r²SCAN is typically 20 to 40% too narrow, by our tests, and can be under half the real one."], "on_the_method": {"known_error": "Only two deep acceptors' levels were checked, which were 0.06 and 0.13 eV deeper than measured."}}, "run_times": {"this_property": ["Our DFT code, r²SCAN single point (8 atoms, 108 k-points): 4 s on 4 vCPUs (Intel Xeon).", "Our DFT code, HSE06 single point with band energies (8 atoms, 196 k-points, bands at 2 k-points): 25 s on 16 vCPUs (Intel Xeon).", "Our DFT code, r²SCAN single point with band energies (8 atoms, 196 k-points, bands at 4 k-points): 6 s on 4 vCPUs (Intel Xeon).", "Our DFT code, r²SCAN DFPT Γ-point phonons, permittivity and Born charges with their ground state (8 atoms, 196 k-points, further k-points of its own for the field's response): 17 s on 16 vCPUs (Intel Xeon).", "pydefect, finite-size charge corrections, 17 runs: 2 to 3 s each on 4 vCPUs, summing to 36 s.", "Its runs, timed or not, include those on the perfect crystal, and the semilocal search for the defect's structures."]}}